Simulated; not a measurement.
{"formula": "GdRuO4", "space_group": "C2/c", "property": "lattice thermal conductivity", "of": {"temperature_K": 300}, "method": {"name": "the phonons' Boltzmann equation with three-phonon, four-phonon and isotope scattering but none by spins, and wave-like tunnelling between branches, on forces from r²SCAN", "program": "The DFT code, phono3py 4.13 and FourPhonon 1.3, with our own scripts for the force constants", "known_error": "In our test of r²SCAN near 300 K on 44 crystals that are bonded in three dimensions, it lay typically 13% above single crystals' measured values and 50% above polycrystals', and one in ten was off by a factor of 2. None of those was a metal or a magnet, or held hydrogen."}, "notes": ["The crystal is taken as perfectly ordered, and any mixing of its elements on one kind of site, as in a solid solution, would usually lower the conductivity, and greatly if their masses differ widely.", "The conductivity is a mean over directions, for the perfect lattice as it is at 0 K, whether or not that survives to this temperature.", "The force constants were fitted to the forces in 58 randomly displaced supercells, with Born charges found by perturbation theory with PBEsol+U, on the crystal as relaxed in that, with a U of 3.5 eV on Ru.", "The strongest bonds set the cubic forces' share, which says little of a loosely held atom.", "The carriers' medians are weighted by the heat that each mode carries, and that of the free path needn't be the product of the other two. These medians follow whichever modes still carry the heat, so more scattering can raise them.", "Branches are counted from the lowest at each wavevector.", "The phonons' mesh has 770 wavevectors, and a listed mode's share of the heat is that of all its equivalent wavevectors together. The modes nearest Γ also stand for the longer waves that the mesh misses, so their shares, and those of the lowest frequencies, depend on the mesh.", "Tunnelling between branches is in the conductivity, and is left out of the shares of the heat and of the medians.", "An element's sites are numbered in the order in which the structure lists them.", "The heat capacity and the diffusivity too are the vibrations' alone.", "Wavevectors q are in the reciprocal axes of the conventional cell. After ≡ comes the shortest equivalent one.", "The remaining notes are on the crystal's structure and ground state.", "r²SCAN can choose the wrong magnetic order, or give one to a crystal that really has none."], "caution": "The crystal's structure or ground state is in some doubt; see the notes after the results.", "structure": {"cell": {"a": 6.791, "b": 10.847, "c": 5.009, "beta": 127.02}, "sites": [["Gd", "4e", 0, 0.1361, 0.25], ["Ru", "4e", 0, 0.5835, 0.25], ["O", "8f", 0.146, 0.2976, 0.6566], ["O", "8f", 0.2325, 0.4611, 0.2269]], "relaxed_in": "r²SCAN", "starting_structure": "a calculated one from the Open Quantum Materials Database"}, "values": {"conductivity_W_per_m_K": 7.6, "conductivity_by_axis_W_per_m_K": {"a": 8.2, "b": 6.4, "c": 8.6}, "principal_conductivities_W_per_m_K": [6.4, 7.9, 8.6], "isotopically_pure_conductivity_W_per_m_K": 7.7, "conductivity_in_100_nm_grains_W_per_m_K": 4.8, "conductivity_by_axis_within_one_100_nm_grain_W_per_m_K": {"a": 5.5, "b": 3.9, "c": 5.6}, "frequency_below_which_heat_is_carried_in_100_nm_grains_cm-1": {"50%": 82, "90%": 366}, "percent_of_heat_by_the_lowest_three_branches_in_100_nm_grains": 65, "lattice_thermal_diffusivity_mm2_per_s": 2.9, "isochoric_heat_capacity_MJ_per_m3_K": 2.61, "heat_carriers": {"median_free_path_nm": 45, "median_speed_km_per_s": 2.9, "median_lifetime_ps": 15, "percent_of_heat_capacity_that_carries_half_the_heat": 0.88}, "frequency_below_which_heat_is_carried_cm-1": {"50%": 62, "90%": 206}, "percent_of_heat_by_frequency_cm-1": {"0 to 50": 35, "50 to 100": 41, "100 to 150": 11, "150 to 200": 3, "200 to 250": 1, "250 to 300": 1, "300 to 350": 1, "350 to 400": 1, "400 to 450": 1, "over 450": 5}, "percent_of_heat_by_branch": {"1": 25, "2": 26, "3": 26, "4": 4, "5": 1, "6": 2, "7 to 36": 15}, "modes_that_carry_the_most_heat": [{"branch": 3, "at": "q = (0, 1/5, 0)", "equivalent_wavevectors": 2, "frequency_cm-1": 34, "speed_km_per_s": 5.4, "lifetime_ps": 76, "percent_of_heat": 3.5}, {"branch": 1, "at": "q = (0, 0, 1/11)", "equivalent_wavevectors": 2, "frequency_cm-1": 22, "speed_km_per_s": 2.9, "lifetime_ps": 180, "percent_of_heat": 3.0}, {"branch": 3, "at": "q = (1/7, 0, −1/11)", "equivalent_wavevectors": 2, "frequency_cm-1": 47, "speed_km_per_s": 6.2, "lifetime_ps": 38, "percent_of_heat": 2.7}, {"branch": 3, "at": "q = (0, 0, 1/11)", "equivalent_wavevectors": 2, "frequency_cm-1": 48, "speed_km_per_s": 6.1, "lifetime_ps": 32, "percent_of_heat": 2.3}, {"branch": 3, "at": "q = (0, 1/5, 1/11)", "equivalent_wavevectors": 4, "frequency_cm-1": 60, "speed_km_per_s": 5.8, "lifetime_ps": 20, "percent_of_heat": 2.0}, {"branch": 3, "at": "q = (1/7, 0, 0)", "equivalent_wavevectors": 2, "frequency_cm-1": 53, "speed_km_per_s": 5.9, "lifetime_ps": 30, "percent_of_heat": 2.0}, {"branch": 3, "at": "q = (1/7, 1/5, −1/11)", "equivalent_wavevectors": 4, "frequency_cm-1": 56, "speed_km_per_s": 5.6, "lifetime_ps": 20, "percent_of_heat": 1.9}, {"branch": 1, "at": "q = (0, 1/5, 1/11)", "equivalent_wavevectors": 4, "frequency_cm-1": 28, "speed_km_per_s": 2.9, "lifetime_ps": 66, "percent_of_heat": 1.7}], "heat_capacity_weighted_anharmonic_linewidth_percent_of_frequency": 1.5, "cubic_forces_at_classical_thermal_displacements_percent_of_harmonic": 16, "four_phonon_percent_of_heat_carrying_phonons_scattering": 4, "tunnelling_percent_of_conductivity": 3}, "ground_state": {"method": "r²SCAN", "program": "dft", "energy_above_hull_meV_per_atom": 51, "magnetic_order": "antiferromagnetic"}, "notes_on_the_results": {"notes": ["The direction of the lowest principal value lies along b.", "The forces are those of the antiferromagnetic state that was calculated, at 0 K. Its spins then have less symmetry than the crystal, so the fit averages the force constants over their domains, and misses the harmonic forces by 1.1%. Heat that the spins carry is left out, and so is their scattering of phonons. That scattering would lower the lattice's part, above all where the spins are disordered. In our test at 300 K, MnF₂, MnO and MnTe, and NiO and Fe₂O₃ with a U, came out at 0.7 to 1.4 times their measured conductivities, but Cr₂O₃ at 3.4 times.", "The conductivity would be 4% higher without four-phonon scattering, and unchanged in the relaxation-time approximation.", "Our own correction for the longest sound waves, which phono3py's mesh samples poorly, gives 14% of the conductivity.", "The grains' walls are taken to scatter every phonon. The conductivity in grains includes 0.25 W/(m K) of tunnelling, which was calculated again with the walls' scattering added to the modes' widths. The values by axis within one grain include tunnelling.", "Tunnelling isn't calculated again for the mean values without four-phonon scattering and with one isotope of each element, but is held at 0.25 W/(m K).", "By the fitted force constants, the lowest optical mode at Γ is 99 cm⁻¹, with 88% of its kinetic energy on Gd; and the lowest mode of the waves that double the cell, at the zone-boundary point q = (1, 0, 0) ≡ (0, 1, 0), is 71 cm⁻¹, moving the atoms mostly along a, with 74% of its kinetic energy on Gd, 13% on Ru and 13% on O (10% on O1). A mode can be low because its atoms are heavy, so these shares needn't show which atom is held most loosely.", "A separate calculation of its harmonic spectrum, by frozen waves, found no imaginary mode at its own wavevectors.", "The remaining notes are on the crystal's structure and ground state.", "The crystal lies 51 meV per atom above another structure of this formula, one built by analogy with a form of SmRuO₄, in space group P2_1/c.", "In its magnetic order, a distortion shifts atoms by up to 0.01 Å, which is averaged out in the structure that is given.", "Without a U, the gap in r²SCAN of a compound with moments on an open d shell can be several times too narrow.", "The ground state leaves out spin–orbit coupling, which is strong on Ru, and can change or remove the moments, and with them the order and any gap."]}, "run_times": {"this_property": ["Drawing of randomly displaced supercells: 2 s on 4 vCPUs (AMD EPYC).", "r²SCAN single point, 62 runs (spin-polarised): from 32 s (72 atoms, 2×2×2 k-mesh) to 2.9 min (120 atoms, 12 k-points) on 16 vCPUs (AMD EPYC), summing to 82 min.", "PBEsol+U single point, 3 runs (24 atoms, spin-polarised): from 9 s (40 k-points) to 27 s (144 k-points) on 16 vCPUs (AMD EPYC), summing to 60 s.", "PBEsol+U relaxation (24 atoms, 80 k-points, spin-polarised, 7 steps): 39 s on 16 vCPUs (AMD EPYC).", "PBEsol+U single point with band energies, 3 runs (24 atoms, 144 k-points, spin-polarised): from 23 s (bands at 15 k-points) to 57 s (bands at 236 k-points) on 16 vCPUs (AMD EPYC), summing to 1.8 min.", "PBEsol+U DFPT permittivity and Born charges with their ground state (24 atoms, 90 k-points, further k-points of its own for the field's response, spin-polarised): 2.0 min on 16 vCPUs (AMD EPYC).", "phono3py and FourPhonon, phonon Boltzmann transport with three-phonon scattering and randomly sampled four-phonon processes, after a fit of force constants to given forces (12 atoms, 770 three-phonon q-points): 7.8 min on 16 vCPUs (AMD EPYC).", "Together these used 25 vCPU-hours."]}}